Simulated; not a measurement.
{"formula": "Sc2Hf2Sn2C", "space_group": "I4/mmm", "property": "plasma frequency and Fermi velocity", "method": {"name": "r²SCAN", "program": "The DFT code and BoltzTraP2 26.3.1", "known_error": "In our tests on 28 metals, its plasma frequencies missed the measured ones by 13% in the median and were mostly too high, most of all in the magnets Fe and FeSn, at 1.7 and 2.6 times the measured."}, "notes": ["BoltzTraP2 interpolated the bands from 335 irreducible k-points. The sums over the Fermi surface are at 300 K, without spin–orbit coupling. The plasma frequency is Drude's, unscreened. All electrons are taken to have one mean free path λ, which isn't calculated. Correlations that make electrons heavier are left out.", "These are the figures of the magnetic order that is given, and can change much with that order."], "caution": "The crystal's structure or ground state is in some doubt; see the notes after the results.", "values": {"plasma_frequency_eV": 2.58, "rms_fermi_velocity_1e5_m_per_s": 2.76, "resistivity_times_mean_free_path_1e-16_ohm_m2": 21.4, "lowest_plasma_frequency_eV": 2.36, "highest_plasma_frequency_eV": 2.69, "resistivity_times_mean_free_path_along_best_axis_1e-16_ohm_m2": 19.0, "resistivity_times_mean_free_path_along_worst_axis_1e-16_ohm_m2": 28.5, "spin_polarisation_of_current_percent": 3}, "structure": {"cell": {"a": 4.431, "c": 15.022}, "sites": [["Sc", "4e", 0, 0, 0.1552], ["Hf", "4c", 0, 0.5, 0], ["Sn", "4e", 0, 0, 0.3562], ["C", "2a", 0, 0, 0]], "relaxed_in": "r²SCAN", "starting_structure": "a calculated one from the Alexandria database"}, "ground_state": {"method": "r²SCAN", "program": "dft", "energy_above_hull_meV_per_atom": 80, "magnetic_order": "ferromagnetic", "kind_of_order_is_decided_in_this_method": false}, "notes_on_the_results": {"notes": ["The plasma frequency is 2.69 eV in the ab plane and 2.36 along c, with a root mean square of 2.58.", "The resistivity times λ is 19.0 × 10⁻¹⁶ Ω m² in the ab plane and 28.5 along c, with a harmonic mean of 21.4.", "The mean plasma frequency is 1.86 eV for the majority spin and 1.80 eV for the minority spin, which add in squares. In these sums the two spins have 0.33 and 0.38 states per eV and atom, with root-mean-square velocities of 2.90 and 2.63 × 10⁵ m/s. With one relaxation time, the current's spin polarisation is 3%, in favour of the majority spin.", "The remaining notes are on the crystal's structure and ground state.", "DFT often gives a metal weak moments that the real one lacks, so this one's may not be real."]}, "run_times": {"this_property": ["r²SCAN single point with band energies, 5 runs (7 atoms, 576 k-points, spin-polarised): from 17 s (bands at 60 k-points) to 30 s (bands at 320 k-points) on 16 vCPUs (Intel Xeon), summing to 2.1 min.", "BoltzTraP2, band interpolation and Boltzmann transport, 3 runs (7 atoms): from 3 s (8 bands, 60 irreducible k-points) to 6 s (9 bands, 335 irreducible k-points) on 4 vCPUs (AMD EPYC), summing to 13 s.", "Together these used 35 vCPU-minutes."]}}